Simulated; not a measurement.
{"material": "amorphous SiO₂/largely crystalline HfO₂ with an oxide layer of 75% Ba and 25% Ca", "family": "dipole layers between amorphous silica and largely crystalline hafnia", "design": {"dopant": "Ca", "codopant": "Ba", "share": 75}, "added_cations_1e14_per_cm2": {"Ba": 5.44, "Ca": 1.81}, "method": "Learned potentials made this structure. NEP89 quenched the two films, and PET-MAD relaxed them, and then, with every mass set to 25 u, melted the middle of the stack at 5000 K, held it at 3200 K for 4.5 ps, cooled it to 1400 K in 9 ps and then to 100 K, and relaxed it. r²SCAN at 500 eV (PAW, Γ point, dipole correction) then relaxed it for up to 12 steps, towards 0.12 eV/Å. Atoms tagged 0 stayed where the potentials put them, and those tagged 2 moved as one body. The undoped stacks' and crystalline oxides' values were calculated beforehand in the DFT code, with the same PAW files. A threshold shift is the vacuum step of a blank, which is the same stack with a layer of HfO₂, less this stack's.", "check_against_measurements": "This method missed its check: for six elements, differences between mean shifts were 0.32 V off, where 0.25 was allowed and predicting no change gives 0.44. That supports a large change's direction, and not its size. The other quantities are unchecked. No measured shift was compared for Ba. No measured shift was compared for Ca.", "limits": "There is no silicon channel, gate metal or fixed charge, and the layer was put at the interface by hand. The potentials have no explicit long-range electrostatics. PET-MAD's energies favour large dipoles more than r²SCAN's do, so it probably exaggerates differences between layers. The slab's free faces can set its gap. The melt's height is fixed by an assumed volume for each oxide, which the added thickness mostly repeats.", "note": "This is one small glass. Its step scatters from glass to glass by 0.6 to 1.2 V, depending on the layer, so only the mean of many is a prediction. A state's shares are as the DFT code divides it among the atoms, and another division would give other shares.", "zero_of_the_shifts": "The blank only adds HfO₂ to HfO₂, which should shift nothing, yet its vacuum step lies 0.26 ± 0.05 V from that of the stack with no layer, for an unknown cause. So the zero of these shifts is unsure by about that much, and those from the blank were mostly more negative than the measured ones.", "threshold_shift_of_all_cells_V": {"mean": -1.33, "standard_error": 0.085, "cells": 128, "mean_from_the_stack_with_no_layer": -1.065}, "r2SCAN": {"vacuum_step_hafnia_less_silica_eV": -0.962, "slab_gap_eV": 3.365, "highest_filled_state_shares": {"O": 0.93, "Si": 0.03, "Hf": 0.0, "Ca": 0.0, "Ba": 0.04}, "lowest_empty_state_shares": {"O": 0.55, "Si": 0.02, "Hf": 0.28, "Ca": 0.01, "Ba": 0.14}, "threshold_shift_V": -0.893, "largest_force_left_eV_per_angstrom": 0.112, "dopants": {"Ba": {"effective_coordination_number": 5.02, "oxygen_bond_angstrom": 2.64, "share_of_its_oxygens_on_Si": 0.64, "share_of_its_oxygens_on_Hf": 0.39}, "Ca": {"effective_coordination_number": 5.11, "oxygen_bond_angstrom": 2.334, "share_of_its_oxygens_on_Si": 0.18, "share_of_its_oxygens_on_Hf": 0.82}}, "Si_O_Si_bridges": 43, "oxygens_on_one_Si": 10, "O_O_bonds": 0}, "structure_from_the_learned_potentials": {"cell_angstrom": [10.5, 10.5, 29.0], "elements": "O O O O O O O O O O Si O O Si O Si O Si Si Si O O Si O Si Si O O O O O O O O O Si Si Si Si O O O O Si Si Si Si O O O O O O Si O Si Si Si O Si Si O O O Si O O O O O O O Hf O O Hf O O O Hf Hf O Hf O Hf Hf Hf Hf O Hf O O Hf O O O Hf Hf Hf O O O O O O O O O O O O Hf Hf O Hf Hf O O O Hf O O Hf O O O O O Hf O O O O O O Hf O O Hf O O O O Hf Ca O O Ba O Ba O O O Ba Ba Ba O O Ba Ca", "tags": "0000001010011001100101110011100000010111111100110101001010111010101111111112112222111122112121221122222111122212112212111111212121221221221122221111111111111111", "positions_angstrom": [[5.554, 1.892, 6.04], [6.562, 4.452, 5.532], [10.26, 9.547, 7.478], [0.335, 1.472, 8.596], [4.855, 10.169, 7.405], [3.696, 0.195, 5.064], [9.435, 4.427, 12.023], [0.95, 10.071, 5.151], [3.318, 9.47, 9.633], [6.982, 8.707, 7.506], [5.445, 3.518, 6.334], [3.073, 7.24, 13.308], [4.679, 0.67, 11.297], [2.313, 3.588, 5.968], [0.058, 5.784, 7.743], [3.343, 7.86, 9.28], [1.208, 3.012, 16.263], [0.138, 5.9, 6.129], [1.889, 1.726, 8.2], [4.253, 7.399, 12.193], [4.656, 7.613, 8.31], [1.961, 7.403, 8.644], [1.429, 7.46, 13.482], [8.092, 4.026, 9.638], [2.177, 0.62, 5.524], [10.296, 10.442, 8.806], [8.564, 6.329, 13.7], [9.748, 1.483, 15.185], [8.481, 2.104, 11.349], [8.821, 9.131, 5.447], [3.919, 3.954, 5.876], [5.776, 3.847, 7.924], [0.394, 7.495, 5.779], [2.238, 0.575, 7.132], [6.264, 9.827, 5.264], [5.71, 10.294, 12.251], [7.304, 8.705, 5.892], [3.31, 0.31, 10.492], [0.54, 6.589, 9.106], [0.727, 5.958, 13.312], [8.857, 0.103, 9.608], [6.028, 5.436, 9.944], [3.617, 7.181, 10.74], [0.265, 2.725, 14.93], [7.601, 5.665, 5.974], [6.919, 4.729, 8.728], [8.612, 0.525, 11.168], [5.136, 8.752, 12.428], [7.612, 5.646, 7.597], [0.982, 5.531, 10.188], [9.173, 5.46, 5.528], [9.932, 0.037, 12.014], [2.057, 3.175, 7.515], [10.387, 9.056, 5.935], [0.773, 9.794, 9.912], [5.102, 0.3, 5.92], [5.498, 4.866, 11.443], [5.566, 8.991, 8.27], [9.854, 7.553, 9.545], [0.826, 9.854, 11.518], [8.217, 3.683, 11.241], [7.103, 7.134, 5.437], [5.408, 6.244, 12.389], [1.957, 2.213, 5.102], [9.705, 5.263, 13.441], [1.336, 4.87, 5.618], [5.997, 9.288, 9.76], [4.205, 3.996, 11.645], [2.197, 0.248, 11.731], [9.869, 4.185, 14.693], [2.834, 1.571, 9.532], [5.697, 0.456, 13.705], [4.91, 2.998, 18.334], [10.235, 1.607, 18.249], [8.433, 7.021, 20.14], [1.363, 7.214, 22.404], [2.46, 0.21, 15.367], [8.309, 4.522, 19.956], [8.363, 5.848, 23.88], [10.113, 4.549, 23.508], [4.865, 1.965, 22.407], [4.865, 5.845, 23.876], [10.079, 5.504, 19.786], [8.393, 1.615, 20.306], [1.302, 2.953, 18.417], [8.593, 8.166, 18.262], [6.611, 9.798, 23.506], [6.616, 4.552, 23.507], [10.294, 6.925, 18.209], [6.636, 0.52, 19.852], [6.612, 8.325, 22.114], [10.276, 4.306, 18.121], [1.362, 1.963, 22.408], [2.94, 9.459, 18.209], [1.362, 8.654, 23.929], [8.361, 0.596, 23.883], [3.77, 0.272, 16.699], [10.091, 0.369, 19.747], [10.111, 9.799, 23.507], [3.114, 3.074, 22.122], [10.113, 3.075, 22.12], [8.36, 8.654, 23.926], [4.866, 3.405, 23.933], [1.068, 7.985, 14.943], [1.355, 9.662, 20.214], [4.839, 6.952, 20.195], [4.881, 4.405, 19.972], [4.86, 0.596, 23.878], [10.113, 8.325, 22.117], [3.113, 8.326, 22.116], [0.967, 8.452, 12.278], [8.362, 7.213, 22.401], [3.142, 5.442, 19.787], [10.379, 9.432, 18.135], [4.862, 7.213, 22.402], [3.114, 4.549, 23.509], [1.395, 1.684, 20.225], [1.364, 5.844, 23.877], [5.13, 9.215, 16.71], [4.757, 8.152, 18.445], [1.369, 6.908, 20.315], [3.046, 1.52, 18.232], [1.384, 8.224, 18.825], [1.229, 2.684, 13.646], [8.364, 3.406, 23.933], [4.813, 1.729, 20.205], [10.11, 5.796, 21.921], [3.12, 4.125, 18.099], [8.363, 1.962, 22.408], [5.002, 9.714, 19.672], [1.362, 3.403, 23.936], [3.105, 0.547, 21.922], [7.322, 10.268, 11.809], [3.113, 5.798, 21.922], [10.109, 0.547, 21.923], [3.07, 0.345, 19.874], [4.862, 8.653, 23.93], [6.61, 0.547, 21.922], [6.614, 5.589, 19.683], [1.396, 4.384, 19.999], [1.36, 0.594, 23.881], [6.615, 5.797, 21.919], [6.616, 3.076, 22.119], [3.111, 9.8, 23.507], [0.336, 10.025, 15.795], [6.556, 1.582, 18.205], [6.607, 7.186, 18.176], [1.646, 3.638, 11.219], [6.403, 4.327, 17.987], [6.765, 7.133, 15.189], [4.774, 1.98, 16.338], [6.837, 4.077, 11.986], [8.293, 8.723, 16.385], [7.753, 7.694, 10.576], [7.257, 0.643, 15.727], [3.704, 2.206, 13.848], [3.032, 6.917, 18.242], [8.172, 9.754, 19.399], [1.251, 5.624, 16.252], [8.391, 3.031, 18.35]]}, "structure_after_r2SCAN": {"cell_angstrom": [10.5, 10.5, 29.0], "elements": "O O O O O O O O O O Si O O Si O Si O Si Si Si O O Si O Si Si O O O O O O O O O Si Si Si Si O O O O Si Si Si Si O O O O O O Si O Si Si Si O Si Si O O O Si O O O O O O O Hf O O Hf O O O Hf Hf O Hf O Hf Hf Hf Hf O Hf O O Hf O O O Hf Hf Hf O O O O O O O O O O O O Hf Hf O Hf Hf O O O Hf O O Hf O O O O O Hf O O O O O O Hf O O Hf O O O O Hf Ca O O Ba O Ba O O O Ba Ba Ba O O Ba Ca", "tags": "0000001010011001100101110011100000010111111100110101001010111010101111111112112222111122112121221122222111122212112212111111212121221221221122221111111111111111", "positions_angstrom": [[5.554, 1.892, 6.04], [6.562, 4.452, 5.532], [10.26, 9.547, 7.478], [0.335, 1.472, 8.596], [4.855, 10.169, 7.405], [3.696, 0.195, 5.064], [9.463, 4.421, 11.916], [0.95, 10.071, 5.151], [3.33, 9.467, 9.628], [6.982, 8.707, 7.506], [5.445, 3.518, 6.334], [3.131, 7.245, 13.259], [4.735, 0.692, 11.183], [2.313, 3.588, 5.968], [0.058, 5.784, 7.743], [3.337, 7.865, 9.258], [1.596, 3.138, 15.819], [0.138, 5.9, 6.129], [1.889, 1.726, 8.2], [4.292, 7.391, 12.133], [4.656, 7.613, 8.31], [1.96, 7.44, 8.582], [1.491, 7.515, 13.341], [8.07, 3.961, 9.606], [2.177, 0.62, 5.524], [10.296, 10.442, 8.806], [8.672, 6.442, 13.404], [9.957, 1.668, 14.976], [8.46, 2.087, 11.391], [8.821, 9.131, 5.447], [3.919, 3.954, 5.876], [5.776, 3.847, 7.924], [0.394, 7.495, 5.779], [2.238, 0.575, 7.132], [6.264, 9.827, 5.264], [5.713, 10.284, 12.158], [7.304, 8.705, 5.892], [3.34, 0.329, 10.445], [0.497, 6.72, 9.045], [0.818, 6.022, 13.152], [8.864, 0.118, 9.608], [6.074, 5.483, 9.924], [3.627, 7.152, 10.697], [0.458, 2.89, 14.637], [7.601, 5.665, 5.974], [6.919, 4.729, 8.728], [8.632, 0.518, 11.167], [5.162, 8.745, 12.346], [7.612, 5.646, 7.597], [0.853, 5.801, 10.274], [9.173, 5.46, 5.528], [9.968, 0.045, 12.001], [2.057, 3.175, 7.515], [10.387, 9.056, 5.935], [0.822, 9.844, 9.88], [5.102, 0.3, 5.92], [5.526, 4.888, 11.391], [5.566, 8.991, 8.27], [9.809, 7.735, 9.336], [0.881, 9.919, 11.474], [8.218, 3.663, 11.214], [7.103, 7.134, 5.437], [5.442, 6.238, 12.359], [1.957, 2.213, 5.102], [9.801, 5.343, 13.267], [1.336, 4.87, 5.618], [6.016, 9.285, 9.759], [4.203, 4.056, 11.496], [2.246, 0.302, 11.698], [10.002, 4.321, 14.552], [2.87, 1.587, 9.492], [5.632, 0.474, 13.593], [5.347, 3.123, 17.877], [10.701, 1.726, 17.824], [8.871, 7.158, 19.71], [1.82, 7.365, 21.956], [2.69, 0.316, 15.063], [8.744, 4.661, 19.466], [8.819, 5.999, 23.432], [10.57, 4.7, 23.06], [5.322, 2.116, 21.959], [5.322, 5.996, 23.428], [10.517, 5.642, 19.349], [8.843, 1.778, 19.85], [1.761, 3.069, 18.014], [9.02, 8.315, 17.854], [7.068, 9.948, 23.058], [7.072, 4.703, 23.059], [10.722, 7.059, 17.786], [7.091, 0.691, 19.408], [7.068, 8.476, 21.666], [10.742, 4.431, 17.708], [1.819, 2.114, 21.96], [3.4, 9.583, 17.799], [1.818, 8.805, 23.481], [8.817, 0.747, 23.435], [4.145, 0.361, 16.233], [10.523, 0.512, 19.325], [10.567, 9.95, 23.059], [3.57, 3.226, 21.674], [10.57, 3.226, 21.672], [8.816, 8.806, 23.478], [5.323, 3.556, 23.485], [1.145, 8.086, 14.779], [1.809, 9.802, 19.777], [5.282, 7.097, 19.761], [5.329, 4.548, 19.53], [5.316, 0.747, 23.43], [10.57, 8.476, 21.669], [3.569, 8.477, 21.668], [1.057, 8.477, 12.123], [8.819, 7.364, 21.953], [3.589, 5.579, 19.352], [10.783, 9.56, 17.764], [5.318, 7.364, 21.954], [3.571, 4.7, 23.061], [1.852, 1.831, 19.796], [1.82, 5.995, 23.429], [5.52, 9.299, 16.271], [5.184, 8.299, 18.044], [1.827, 7.051, 19.869], [3.466, 1.63, 17.792], [1.822, 8.365, 18.392], [1.25, 2.83, 13.242], [8.82, 3.557, 23.485], [5.264, 1.884, 19.748], [10.567, 5.947, 21.473], [3.554, 4.255, 17.659], [8.82, 2.113, 21.96], [5.465, 9.87, 19.238], [1.819, 3.554, 23.488], [3.562, 0.698, 21.474], [7.357, 10.24, 11.819], [3.57, 5.949, 21.474], [10.565, 0.698, 21.475], [3.522, 0.481, 19.436], [5.319, 8.804, 23.482], [7.067, 0.698, 21.474], [7.05, 5.718, 19.233], [1.85, 4.524, 19.576], [1.816, 0.746, 23.433], [7.071, 5.948, 21.471], [7.072, 3.227, 21.671], [3.568, 9.951, 23.059], [0.525, 10.193, 15.521], [7.003, 1.727, 17.736], [7.037, 7.321, 17.748], [1.648, 3.767, 10.907], [6.821, 4.472, 17.52], [6.976, 7.297, 14.987], [5.111, 2.126, 15.933], [6.831, 4.058, 11.954], [8.672, 8.93, 16.012], [7.812, 7.68, 10.548], [7.517, 0.799, 15.282], [3.752, 2.365, 13.586], [3.477, 7.047, 17.802], [8.595, 9.897, 18.997], [1.718, 5.729, 15.927], [8.851, 3.178, 17.823]]}, "run_times": ["melt and quench of 2 cells with the learned potential PET-MAD, 64 runs (160 atoms): 2,040 to 4,809 s each on 4 vCPUs (AMD EPYC, Intel Xeon).", "r²SCAN relaxation, 128 runs (160 atoms): 93 to 1,182 s each on 16 vCPUs (AMD EPYC, Intel Xeon).", "HSE06 single point, 4 runs (160 atoms): 399 to 710 s each on 16 vCPUs (AMD EPYC, Intel Xeon)."]}